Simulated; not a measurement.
{"formula": "C7H5MgNO5", "space_group": "P2_1/c", "property": "effective masses", "method": {"name": "r²SCAN+rVV10 without spin–orbit coupling or phonons, as the bare bands' conductivity masses, averaged over each edge's carriers at 300 K", "program": "The DFT code and BoltzTraP2 26.3.1"}, "notes": ["A carrier's mass is the harmonic mean over directions.", "The distance to the next band is the least at one k-point, among the states within 0.1 eV of the edge.", "Coordinates of k are in the reciprocal axes of the conventional cell.", "The remaining notes are on the crystal's structure and ground state.", "The gap in r²SCAN+rVV10 is typically 20 to 30% too narrow, by our tests."], "caution": "Some of these results are doubtful; see the notes after them.", "values": {"electron_mass_mₑ": 7.6, "electron_masses_by_direction_mₑ": {"along a": 5.2, "along b": 8.3, "normal to the ab plane": 12}, "electron_density_of_states_mass_mₑ": 8.8, "effective_density_of_conduction_states_at_300_K_per_cm3": 6.6e+20, "conduction_bottom_at": "near k = (0.03, 0, 0.24)", "distance_to_the_next_conduction_band_eV": 0.0, "hole_mass_mₑ": 5.1, "hole_masses_by_direction_mₑ": {"at 14° from the normal to the bc plane": 2.6, "at 14° from c": 6.2, "along b": 25}, "hole_density_of_states_mass_mₑ": 6.5, "effective_density_of_valence_states_at_300_K_per_cm3": 4.1e+20, "valence_top_at": "Γ", "distance_to_the_next_valence_band_eV": 0.0}, "structure": {"cell": {"a": 8.795, "b": 9.82, "c": 8.519, "beta": 97.01}, "sites": [["N", "4e", 0.1275, 0.0658, 0.2896], ["H", "4e", 0.0027, 0.2374, 0.589], ["H", "4e", -0.0037, 0.5309, 0.6069], ["H", "4e", 0.2512, 0.6821, 0.066], ["H", "4e", 0.4093, 0.7148, 0.7595], ["H", "4e", 0.4574, 0.6323, 0.9099], ["Mg", "4e", 0.3583, 0.0584, 0.2074], ["C", "4e", 0.005, 0.6818, 0.0211], ["C", "4e", 0.0067, 0.5326, 0.2898], ["C", "4e", 0.1285, 0.1414, 0.4208], ["C", "4e", 0.1448, 0.6505, 0.1071], ["C", "4e", 0.1466, 0.5772, 0.2471], ["C", "4e", 0.2848, 0.1808, 0.501], ["C", "4e", 0.292, 0.5532, 0.3558], ["O", "4e", 0.2767, 0.5138, 0.493], ["O", "4e", 0.2928, 0.2518, 0.1258], ["O", "4e", 0.3852, 0.6313, 0.8115], ["O", "4e", 0.3982, 0.1407, 0.435], ["O", "4e", 0.4154, 0.5799, 0.3023]], "relaxed_in": "r²SCAN+rVV10", "starting_structure": "a measured one from the Crystallography Open Database"}, "ground_state": {"method": "r²SCAN+rVV10", "program": "dft", "energy_above_hull_meV_per_atom": 166, "magnetic_order": "none"}, "notes_on_the_results": {"notes": ["The conduction band comes within 0.02 eV of its bottom at Γ too.", "HSE06 puts the valence top near k = (0.02, 0.03, 0.23), so the holes' masses may differ from these."], "on_the_method": {"known_error": "We have no test on bands as narrow as its electrons' and holes', whose masses depend strongly on the functional, and whose real carriers often hop as small polarons."}}, "run_times": {"this_property": ["r²SCAN+rVV10 single point with band energies, 6 runs (76 atoms, 16 k-points): from 10 s (bands at 2 k-points) to 89 s (bands at 320 k-points) on 16 vCPUs (AMD EPYC), summing to 5.2 min.", "BoltzTraP2, band interpolation and Boltzmann transport (76 atoms, 14 bands, 339 irreducible k-points): 6 s on 4 vCPUs (Intel Xeon).", "Together these used 83 vCPU-minutes."]}}